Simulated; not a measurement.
{"formula": "GeS", "space_group": "Pnma", "property": "point defect", "of": {"defect": "S on Ge's site"}, "method": {"name": "r²SCAN+rVV10 supercell at one k-point, searched from several starting structures in PBEsol, corrected for its size, and set against HSE06's band edges", "program": "VASP 6.6.1, with our DFT code for the band edges and the permittivity, and pydefect 0.10.1 for the correction", "known_error": "This sort of defect wasn't checked systematically, but donors' levels deeper than 0.1 eV were 0.4 eV from measured ones on average, and anion vacancies' 0.6 eV; formation energies were 0.5 eV off for Schottky and Frenkel pairs, nearly all in halides, and a like calculation of neutral oxygen vacancies was 0.8 eV off."}, "notes": ["Charges from +2 to −2 were calculated, in a supercell of 48 atoms whose images lie 9.6 Å apart. There, at one mean-value k-point, away from Γ, VASP relaxed 15 defect structures with PBEsol, and then, with r²SCAN+rVV10, the best at each charge that the defect held. A relaxation stops, often at its first step in the second functional, once it is predicted to gain under 4 meV more in the first or 8 meV in the second, and that gain is counted. One that runs out of steps may have up to 50 meV left. The size correction (after Kumagai and Oba) uses a static permittivity of 16 to 20 by axis.", "Only the nearest neighbours are listed, so longer bonds may be left out.", "The remaining notes are on the crystal's structure and ground state.", "The gap in r²SCAN+rVV10 is typically 20 to 30% too narrow, by our tests."], "caution": "Some of these results are doubtful; see the notes after them.", "values": {"stable_charges": null, "transition_levels": null, "formation_energy_with_fermi_level_at_valence_band_top_eV": null, "formation_energy_with_fermi_level_in_mid_gap_eV": null}, "structure": {"cell": {"a": 10.573, "b": 3.605, "c": 4.424}, "sites": [["Ge", "4c", 0.1244, 0.25, 0.1302], ["S", "4c", 0.3476, 0.25, 0.9902]], "relaxed_in": "r²SCAN+rVV10", "starting_structure": "a measured one from the Crystallography Open Database"}, "ground_state": {"method": "r²SCAN+rVV10", "program": "our DFT code", "energy_above_hull_meV_per_atom": 20, "magnetic_order": "none"}, "notes_on_the_results": {"notes": ["The band edges are HSE06's, by our DFT code, 1.7 eV apart. Aligned by the mean electrostatic potential, HSE06's valence-band top lies 0.20 eV below r²SCAN+rVV10's, and its conduction-band bottom 0.21 eV above r²SCAN+rVV10's, whose gap is 1.28 eV with the supercell's settings. Unless it is said below, a deep level stays put while those edges move, so its depth changes by that edge's shift.", "The defect's levels aren't settled, since at a charge of −2 the whole cell rearranged. Started from the same rearrangement, the perfect supercell gains nothing that matters in PBEsol, so the rearrangement is the defect's own, and reaches too far for this cell.", "The study goes on without counting those runs of the defect, so none of the numbers below is settled. As the Fermi level rises through the gap, the defect's charge goes from 0 to −2. (0/−2) lies 0.90 eV above the valence-band top and 0.79 eV below the conduction-band bottom. It takes more than one electron at once, but there the charge −1 lies 0.09 eV higher, so near that a negative U isn't shown.", "At a charge of 0, it has 2 S at 2.07 Å, where Ge had 3 S at 2.43 Å, and lies 0.6 Å off the site. At a charge of −2, it has 1 S at 2.02 Å, where Ge had 3 S at 2.43 Å, and lies 0.6 Å off the site.", "Formation energy, not settled: 2.20 eV with the Fermi level in mid-gap (2.20 eV at the valence-band top and 0.62 eV at the conduction-band bottom), under the conditions of growth that favour the defect most, with chemical potentials, counted from the elements at 0 K, of −0.60 eV for S and 0.00 eV for Ge, in equilibrium with solid GeS₂ from the Materials Project. These energies put the crystal 20 meV per atom above its competing phases of other formulas, which is within the functional's error, so it is taken as level with them, which narrows the chemical potentials' range or fixes them.", "At a charge of −1 the defect can capture an electron from the conduction-band bottom, which frees 0.88 eV. Its luminescence isn't settled, since its levels aren't, so these numbers are only for information. The atoms then move, by 6.0 amu^½ Å in mass-weighted distance, and give 0.43 eV to phonons, so the emission peaks at 0.44 eV. Of that relaxation, 0.11 eV is the correction for the cell's size, mostly for the ions' polarisation beyond it. The motion and its forces are only those within the cell. By the forces that set off that motion, the phonons' mean energy is 26 meV, and so the Huang–Rhys factor is 17. That makes the band 0.25 eV wide at half its height in the cold, and 0.37 eV at 300 K. The two states' parabolas cross 0.11 eV up, which is the classical barrier to capture without light. Any error in HSE06's gap passes into these energies. This capture is at the level (−1/−2), 0.81 eV above the valence-band top and 0.88 eV below the conduction-band bottom. That isn't among the levels above, since the state at a charge of −1 misses being stable by 0.09 eV where it comes nearest. In that state, with one unpaired electron and 64% of the atoms' spin on two S, it has 1 S at 2.01 Å, where Ge had 3 S at 2.43 Å, and lies 0.7 Å off the site.", "At a charge of −2 at least one starting structure didn't settle, or rearranged the whole cell, and is left out.", "These further numbers aren't settled. Another state at a charge of −2 isn't counted, since the whole cell rearranged. If it is counted, then by r²SCAN+rVV10's own states, at +2, +1, 0, −1 and −2, (0/−2) lies 0.54 eV above the valence-band top. The formation energy in mid-gap is then 1.58 eV, under the conditions of growth that favour the defect most."]}, "run_times": {"this_property": ["Our DFT code, r²SCAN single point, 2 runs (8 atoms): 4 s (60 k-points) and 7 s (240 k-points) on 4 vCPUs (AMD EPYC).", "Our DFT code, r²SCAN single point with band energies, 3 runs (8 atoms): from 4 s (60 k-points, bands at 14 k-points) to 10 s (60 k-points, bands at 100 k-points) on 4 vCPUs (AMD EPYC), summing to 21 s.", "Our DFT code, HSE06 single point with band energies (8 atoms, 96 k-points, bands at 3 k-points): 56 s on 16 vCPUs (AMD EPYC).", "Our DFT code, r²SCAN DFPT Γ-point phonons, permittivity and Born charges with their ground state (8 atoms, 120 k-points, 576-point k-mesh for the density and further k-points of its own for the field's response): 55 s on 16 vCPUs (AMD EPYC).", "pydefect, finite-size charge corrections, 18 runs: 2 to 3 s each on 4 vCPUs (AMD EPYC), summing to 41 s.", "Its runs, timed or not, include those on the perfect crystal, and any on an element, but not those behind its hull of competing phases."]}}